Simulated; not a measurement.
{"formula": "Zr3PdCu2Al3", "space_group": "P-62m", "property": "relaxed structure and formation energy", "method": {"name": "r²SCAN", "program": "dft", "known_error": "On alloys and other crystals with few anions or none in our tests, it missed measured formation enthalpies by 0.05 eV per atom and volumes by 1.5% on average. Its competing phases and elements may have used any of our builds. Put on one zero, their energies agreed within 0.13 meV per atom in nine of ten, but about one magnetic run in fifty ended in another state."}, "notes": ["The hull is built from a list of measured and predicted phases of these elements, in the same method. Most of those were relaxed by a learned potential and then loosely by DFT, which in a few left the potential's cell as it was.", "In our tests the cohesive energies of 22 transition metals missed by 0.4 eV per atom on average, and a compound carries its elements' errors in proportion.", "The states at the Fermi level are averaged over about 0.1 eV.", "The formation energy is relative to ω-Zr (lower in r²SCAN than its usual form), fcc Pd (ferromagnetic in r²SCAN, unlike the real metal; the moments lower that metal by about 10 meV per Pd atom), fcc Cu and fcc Al.", "Our list of phases has no other structure of this formula, so none was compared."], "values": {"formation_energy_eV_per_atom": -0.611, "energy_above_hull_meV_per_atom": 0, "cohesive_energy_eV_per_atom": 5.03, "band_gap_eV": 0.0, "states_at_fermi_level_per_eV_per_atom": 0.44, "unenhanced_sommerfeld_coefficient_mJ_per_K2_per_mol_of_atoms": 1.03, "density_g_per_cm3": 6.42, "volume_Å3_per_atom": 16.9, "magnetic_order": "none", "dimensions_of_bonding": 3, "is_polar": false, "nearest_neighbours_Å": {"Cu–Al": 2.52, "Pd–Al": 2.61, "Zr–Pd": 2.78}, "neighbours": {"Zr": "1 Pd at 2.78 Å, 4 Cu at 2.82 Å, 6 Al (2 at 2.96 and 4 at 3.16 Å) and 4 Zr at 3.41 Å", "Pd": "6 Al at 2.61 Å and 3 Zr at 2.78 Å", "Cu": "3 Al at 2.52 Å and 6 Zr at 2.82 Å", "Al": "2 Cu at 2.52 Å, 2 Pd at 2.61 Å, 2 Al at 2.85 Å and 6 Zr (2 at 2.96 and 4 at 3.16 Å)"}, "shortest_distances_of_other_pairs_Å": {"Cu–Cu": 3.8}, "lowest_mixture_of_other_formulas": [{"formula": "ZrCuAl", "space_group": "P-62m", "share_of_atoms": 0.667, "formation_energy_eV_per_atom": -0.475, "structure_is_from": "Alexandria"}, {"formula": "ZrPdAl", "space_group": "P-62c", "share_of_atoms": 0.333, "formation_energy_eV_per_atom": -0.801, "structure_is_by_analogy": true}], "energy_above_that_mixture_meV_per_atom": -27}, "structure": {"cell": {"a": 6.586, "c": 4.049}, "sites": [["Zr", "3f", 0.422, 0, 0], ["Pd", "1a", 0, 0, 0], ["Cu", "2d", "1/3", "2/3", 0.5], ["Al", "3g", 0.7505, 0, 0.5]], "relaxed_in": "r²SCAN", "before_relaxation": {"source": "a calculated one from the Open Quantum Materials Database", "space_group": "P-62m", "cell": {"a": 6.991, "c": 3.637}, "sites": [["Zr", "3f", 0.406, 0, 0], ["Pd", "1a", 0, 0, 0], ["Cu", "2d", "1/3", "2/3", 0.5], ["Al", "3g", 0.7391, 0, 0.5]]}}, "notes_on_the_results": {"notes": ["DFT reaches this structure both by itself and after a learned potential has taken the relaxation's first steps. No distortion of lower symmetry was looked for, except any that an order of spins or orbitals brings, so the crystal may be unstable against one.", "The relaxed crystal is itself among the listed phases, one from OQMD.", "No lower state came from starting with parallel or opposed spins."]}, "run_times": {"relaxation_and_ground_state": ["The learned potential PET-MAD, first guess at the structure, which DFT may not use (9 atoms): 14 s on 4 vCPUs (AMD EPYC).", "r²SCAN single point, 12 runs: from 10 s (9 atoms, 243 k-points, light settings) to 40 s (18 atoms, 135 k-points, spin-polarised, light settings) on 4 vCPUs (AMD EPYC), summing to 3.6 min.", "r²SCAN single point, 3 runs (18 atoms, spin-polarised, light settings): from 23 s (180 k-points) to 30 s (162 k-points) on 16 vCPUs (AMD EPYC), summing to 76 s.", "r²SCAN relaxation, 3 runs (9 atoms): from 10 s (112 k-points, 2 steps) to 21 s (324 k-points, 5 steps) on 4 vCPUs (AMD EPYC), summing to 51 s.", "r²SCAN single point with band energies (9 atoms, 360 k-points, bands at 134 k-points): 35 s on 4 vCPUs (AMD EPYC).", "Together these used 42 vCPU-minutes."]}}